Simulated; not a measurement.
{"formula": "Mn3Pt12Si", "space_group": "P4/mmm", "property": "relaxed structure and formation energy", "method": {"name": "r²SCAN", "program": "our DFT code", "known_error": "On magnetic metals in our tests, it missed measured formation enthalpies by 0.08 eV per atom and volumes by 2% on average. Its competing phases and elements may have used any of our builds. Put on one zero, their energies agreed within 0.13 meV per atom in nine of ten, but about one magnetic run in fifty ended in another state."}, "notes": ["A learned potential took the relaxation's first steps, and DFT finished it. No distortion of lower symmetry was looked for, except any that an order of spins or orbitals brings, so the crystal may be unstable against one.", "The values with spin–orbit coupling rest on a further run, with no atom moved and the spins started along c. All the others leave it out. In our tests on six compounds, our DFT code and VASP differed by 0.01 eV per atom on average in the coupling's effect on the formation energy.", "The hull is built from a list of measured and predicted phases of these elements, in the same method. Most of those were relaxed by a learned potential and then loosely by DFT, which in a few left the potential's cell as it was.", "In our tests the cohesive energies of 22 transition metals missed by 0.4 eV per atom on average, and a compound carries its elements' errors in proportion.", "The states at the Fermi level are averaged over about 0.1 eV.", "A label such as Mn1 counts that element's sites, in the structure's order.", "The formation energy is relative to antiferromagnetic δ-Mn (lower in r²SCAN than its usual form), fcc Pt and diamond Si.", "Our list of phases has no other structure of this formula, so none was compared.", "r²SCAN can give a metal moments that are too large, or that the real one lacks, and can choose the wrong order."], "caution": "Some of these results are doubtful; see the notes after them.", "values": {"formation_energy_eV_per_atom": -0.467, "energy_above_hull_meV_per_atom": 71, "cohesive_energy_eV_per_atom": 5.62, "band_gap_eV": 0.0, "states_at_fermi_level_per_eV_per_atom": 0.7, "unenhanced_sommerfeld_coefficient_mJ_per_K2_per_mol_of_atoms": 1.64, "density_g_per_cm3": 17.7, "volume_Å3_per_atom": 14.85, "magnetic_order": "ferromagnetic", "kind_of_order_is_decided_in_this_method": false, "net_moment_μB_per_formula_unit": 14.07, "formation_energy_with_spin_orbit_eV_per_atom": -0.442, "band_gap_with_spin_orbit_eV": 0.0, "states_at_fermi_level_with_spin_orbit_per_eV_per_atom": 0.7, "dimensions_of_bonding": 3, "is_polar": false, "nearest_neighbours_Å": {"Pt–Pt": 2.72, "Pt–Si": 2.72, "Mn–Pt": 2.75}, "neighbours": {"Mn1 and Mn2": "12 Pt at 2.75 to 2.79 Å [cuboctahedron]", "Pt1, Pt3 and Pt4": "4 Mn at 2.75 to 2.76 Å and 8 Pt at 2.76 to 2.78 Å [cuboctahedron]", "Pt2": "8 Pt at 2.72 Å and 4 Si at 2.76 Å [cuboctahedron]", "Pt5": "8 Pt (2 at 2.72, 4 at 2.76 and 2 at 2.77 Å), 2 Si at 2.72 Å and 2 Mn at 2.79 Å [cuboctahedron]", "Si": "12 Pt (8 at 2.72 and 4 at 2.76 Å) [cuboctahedron]"}, "shortest_distances_of_other_pairs_Å": {"Mn–Si": 3.89, "Mn–Mn": 3.9, "Si–Si": 3.91}, "lowest_mixture_of_other_formulas": [{"formula": "MnPt3", "space_group": "Pm-3m", "share_of_atoms": 0.688, "formation_energy_eV_per_atom": -0.515, "structure_is_from": "the Materials Project"}, {"formula": "Pt5Si2", "space_group": "I4/m", "share_of_atoms": 0.219, "formation_energy_eV_per_atom": -0.69, "structure_is_from": "our own calculations"}, {"formula": "MnPt5", "space_group": "Cmmm", "share_of_atoms": 0.094, "formation_energy_eV_per_atom": -0.357, "structure_is_from": "Alexandria"}], "energy_above_that_mixture_meV_per_atom": 71}, "structure": {"cell": {"a": 3.906, "c": 15.581}, "sites": [["Mn", "1a", 0, 0, 0], ["Mn", "2g", 0, 0, 0.2502], ["Pt", "1c", 0.5, 0.5, 0], ["Pt", "1d", 0.5, 0.5, 0.5], ["Pt", "2h", 0.5, 0.5, 0.2522], ["Pt", "4i", 0, 0.5, 0.1256], ["Pt", "4i", 0, 0.5, 0.3784], ["Si", "1b", 0, 0, 0.5]], "relaxed_in": "r²SCAN", "before_relaxation": {"source": "a guess, made by putting other elements into a known structure and scaling its cell", "space_group": "P4/mmm", "cell": {"a": 3.906, "c": 15.622}, "sites": [["Mn", "1a", 0, 0, 0], ["Mn", "2g", 0, 0, 0.2481], ["Pt", "1c", 0.5, 0.5, 0], ["Pt", "1d", 0.5, 0.5, 0.5], ["Pt", "2h", 0.5, 0.5, 0.249], ["Pt", "4i", 0, 0.5, 0.1242], ["Pt", "4i", 0, 0.5, 0.3729], ["Si", "1b", 0, 0, 0.5]]}}, "notes_on_the_results": {"notes": ["The magnetic order is undecided, since the lowest states are too close to rank with confidence."]}, "run_times": {"relaxation_and_ground_state": ["The learned potential PET-OMat, first guess at the structure, which DFT may not use (16 atoms): 13 s on 4 vCPUs (AMD EPYC).", "Our DFT code, r²SCAN single point, 3 runs (16 atoms, spin-polarised): from 9 s (32 k-points) to 37 s (200 k-points, light settings) on 4 vCPUs, summing to 82 s.", "Our DFT code, r²SCAN single point, 18 runs (spin-polarised): from 9 s (16 atoms, 256 k-points, light settings) to 2.0 min (32 atoms, 576 k-points) on 16 vCPUs, summing to 10 min.", "Our DFT code, r²SCAN relaxation (16 atoms, 196 k-points, spin-polarised, 5 steps): 10 s on 16 vCPUs (AMD EPYC).", "Our DFT code, r²SCAN single point with band energies (16 atoms, 1,152 k-points, bands at 111 k-points, spin-polarised): 60 s on 16 vCPUs (Intel Xeon).", "Our DFT code, r²SCAN single point with density of states (16 atoms, 98 k-points, 784-point k-mesh for the density of states, spin-polarised): 14 s on 16 vCPUs (AMD EPYC).", "Our DFT code, r²SCAN+SOC single point with density of states (16 atoms, 98 k-points, 784-point k-mesh for the density of states): 48 s on 16 vCPUs (AMD EPYC).", "Together these used 3.4 vCPU-hours."]}}